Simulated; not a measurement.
{"formula": "Mo2S3", "space_group": "P2_1/m", "property": "relaxed structure and ground state", "method": {"name": "optB88-vdW", "program": "VASP 6.6.1", "in_general": "The crystal is relaxed with density functional theory in VASP, a plane-wave PAW code, using optB88-vdW, a nonlocal van der Waals functional, with spin. DFT starts from a learned potential's guess (PET-MAD or PET-OMat) where that lies near the starting structure, and from the starting structure too where the guess goes far. A few collinear magnetic orders are tried wherever a moment survives, and the relaxation keeps the starting symmetry unless such an order lowers it. All this is at 0 K, for perfectly ordered crystals, without zero-point energy, spin–orbit coupling or a Hubbard U. VASP gives the energies, forces and stresses, and our own optimiser moves the atoms and the cell, with the stress corrected for the finite cutoff."}, "structure": {"cell": {"a": 6.149, "b": 3.216, "c": 8.688, "beta": 102.53}, "sites": [["Mo", "2e", 0.1083, 0.25, 0.1259], ["Mo", "2e", 0.3132, 0.25, 0.5106], ["S", "2e", 0.5064, 0.25, 0.3022], ["S", "2e", 0.7252, 0.25, 0.0154], ["S", "2e", 0.9729, 0.25, 0.658]], "relaxed_in": "optB88-vdW", "starting_structure": "a measured one from the Crystallography Open Database", "before_relaxation": {"space_group": "P2_1/m", "cell": {"a": 6.092, "b": 3.208, "c": 8.634, "beta": 102.43}, "sites": [["Mo", "2e", 0.108, 0.25, 0.132], ["Mo", "2e", 0.31, 0.25, 0.509], ["S", "2e", 0.505, 0.25, 0.303], ["S", "2e", 0.729, 0.25, 0.016], ["S", "2e", 0.963, 0.25, 0.661]]}}, "values": {"volume_Å3_per_atom": 16.77, "density_g_per_cm3": 5.7, "formation_energy_eV_per_atom": -0.798, "band_gap_eV": 0.0, "magnetic_order": "none"}, "measured": ["Measured at an unlisted temperature: a = 6.092 Å, b = 3.208 Å, c = 8.634 Å and β = 102.43° (Journal of Solid State Chemistry 2, 188, 1970; COD 1527605). The relaxed volume is 1.8% larger. In the measured cell, the relaxed fractional coordinates put every atom within 0.08 Å of its measured place."], "notes_on_the_results": {"notes": ["Relaxed Mo₂S₃: space group P2_1/m, 10 atoms in the primitive cell, 16.77 Å³ per atom, 5.70 g/cm³", "Neighbours: Mo1 has 6 S at 2.34 to 2.60 Å and 5 Mo (2 at 2.81, 2 at 3.22 and 1 at 3.31 Å) [MoS₆ octahedron, uneven bonds, angles 76 to 107°]. Mo2 has 6 S at 2.37 to 2.68 Å and 5 Mo (2 at 2.84, 2 at 3.22 and 1 at 3.31 Å) [MoS₆ octahedron, uneven bonds, angles 76 to 107°]. S1 has 4 Mo (1 at 2.37, 2 at 2.38 and 1 at 2.59 Å). S2 has 3 Mo (1 at 2.34 and 2 at 2.38 Å). S3 has 5 Mo (2 at 2.59, 2 at 2.60 and 1 at 2.68 Å).", "Formation energy: −0.798 eV per atom, from bcc Mo (space group Im-3m) and orthorhombic S₈ (space group Fddd).", "Magnetism: no moments. No lower state came from starting with parallel spins. The first, coarse run had moments, which died in the relaxation.", "Band gap (optB88-vdW): none, so it is a metal. The density of states at the Fermi level, averaged over about 0.1 eV, is 0.49 per eV per atom."]}, "run_times": {"this_calculation": ["VASP, optB88-vdW single point, 4 runs (10 atoms): from 45 s (30 k-points, spin-polarised, light settings) to 2.1 min (294 k-points) on 16 vCPUs, summing to 6.0 min.", "The learned potential PET-OMat, finite-difference Hessian to precondition DFT's relaxation, 3 runs (10 atoms): 9 to 14 s each on 4 vCPUs, summing to 32 s.", "VASP, optB88-vdW relaxation, 3 runs (10 atoms, 4 steps): from 6.3 min (294 k-points) to 10 min (120 k-points, spin-polarised) on 16 vCPUs, summing to 27 min.", "VASP, optB88-vdW single point with band energies (10 atoms, 280 k-points, bands at 216 k-points): 4.3 min on 16 vCPUs (AMD EPYC).", "Together these used 9.9 vCPU-hours."]}}